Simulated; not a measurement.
{"formula": "AgBiSe2", "space_group": "R-3m", "property": "point defect", "of": {"defect": "F on Se's site"}, "method": {"name": "HSE06 supercell at one k-point, with the atoms held where r²SCAN left them after a search in PBEsol, and corrected for its size", "program": "VASP 6.6.1, with our DFT code for the band gap and the permittivities, and pydefect 0.10.1 for the correction"}, "notes": ["Charges from +1 to −1 were calculated, in a supercell of 48 atoms whose images lie 10.9 Å apart. There, at one mean-value k-point, away from Γ, VASP relaxed eleven defect structures with PBEsol, and then, with r²SCAN, the best at each charge that the defect held. A relaxation stops, often at its first step in the second functional, once it is predicted to gain under 4 meV more in the first or 8 meV in the second, and that gain is counted. One that runs out of steps may have up to 50 meV left. The size correction (after Kumagai and Oba) uses a static permittivity of 41 to 105 by axis.", "Only the nearest neighbours are listed, so longer bonds may be left out.", "A shallow level's depth isn't the hybrid's own, since the model takes its mass and permittivity from the study in r²SCAN.", "The remaining notes are on the crystal's structure and ground state.", "A measured crystal that otherwise matches it is reported with a distortion to a lower symmetry, which the calculated one lacks.", "r²SCAN puts Cu's and Ag's filled d levels too high, so such a compound's gap is typically 0.6 to 1.1 eV too narrow, and can close.", "With spin–orbit coupling a gap in r²SCAN is usually too narrow, so it needn't be nearer the real one than the gap without."], "caution": "Some of these results are doubtful; see the notes after them.", "structure": {"cell": {"a": 4.171, "c": 19.801}, "sites": [["Ag", "3a", 0, 0, 0], ["Bi", "3b", 0, 0, 0.5], ["Se", "6c", 0, 0, 0.2538]], "relaxed_in": "r²SCAN", "starting_structure": "a measured one from the Crystallography Open Database"}, "values": {"host_band_gap_eV": 0.72, "stable_charges": [1, 0], "transition_levels": [{"charges": "+1/0", "above_valence_band_eV": 0.72, "below_conduction_band_eV": 0.0, "kind": "shallow donor"}]}, "ground_state": {"method": "r²SCAN", "program": "our DFT code", "energy_above_hull_meV_per_atom": 0, "magnetic_order": "none"}, "notes_on_the_results": {"notes": ["VASP then ran HSE06 on three of the defect's structures and on the perfect cell, with the atoms held. Those are the states that were stable in r²SCAN or might become so, and the hybrid hasn't tested any other charge. The valence-band top is the perfect cell's highest level, moved by r²SCAN's step from its k-point to the true top, and the gap of 0.7 eV is HSE06's by our DFT code. These values leave out spin–orbit coupling, which narrows the ground state's gap by 0.28 eV.", "As the Fermi level rises through the gap, the defect's charge goes from +1 to 0. (+1/0) is shallow: no deeper state of its electron was found, and a hydrogen-like model with a calculated band mass of 0.19 free-electron masses binds it by under 0.01 eV. No negative state was found to be stable in the gap (though the crossing (+1/−1) lies only 0.15 eV inside the conduction band).", "Counting from the valence-band top, the study from r²SCAN's energies, in the same gap, has (+1/0) shallow, under 0.01 eV from the conduction-band bottom by a hydrogen-like model.", "At a charge of +1, it has 3 Bi at 2.51 to 2.57 Å, where Se had 3 Ag at 2.88 Å and 3 Bi at 2.96 Å (of which 3 Ag are now 3.51 to 3.60 Å away), and lies 0.9 Å off the site.", "In HSE06 some of the charge is in a band at a charge of 0, so that state is left out.", "At a charge of −1 the extra electrons spread widely from each of the search's usual starting structures that settled in PBEsol, whose conduction band lies too low. So four distorted starting structures were relaxed again at a k-point where that band lies 0.45 eV higher. The lowest structure that kept those electrons localised was relaxed in r²SCAN at the usual k-point, and kept them there too.", "These further numbers aren't settled. A state at a charge of 0 isn't counted, since some of the charge is in a band. If it is counted, then by HSE06's own states, at +1, 0 and −1, (+1/0) lies 0.10 eV inside the conduction band. The energy of so spread an electron depends on the cell. At its one k-point, the perfect crystal's lowest empty level lies 0.40 eV above the conduction-band bottom, and the electron gains up to 0.11 eV by exchange with itself.", "The remaining notes are on the crystal's structure and ground state.", "The crystal's relaxation began in space group P-3m1 with 12 atoms in the primitive cell, and ended within 0.03 Å of the higher symmetry of space group R-3m.", "Learned potentials relaxed some other structures of this formula and put them higher, and DFT didn't calculate them, so one may still be lower."], "on_the_method": {"known_error": "Twenty donors' levels were 0.13 eV from measured ones on average, but the eight deeper than 0.1 eV were 0.3 off and the worst 1.2."}}, "run_times": {"this_property": ["Our DFT code, HSE06 single point with band energies (4 atoms, 196 k-points, bands at 7 k-points): 80 s on 16 vCPUs (AMD EPYC).", "Our DFT code, HSE06 single point (4 atoms, 196 k-points): 23 s on 16 vCPUs (AMD EPYC).", "Our DFT code, r²SCAN single point with band energies (4 atoms, 196 k-points, bands at 4 k-points): 7 s on 4 vCPUs (AMD EPYC).", "Our DFT code, r²SCAN DFPT Γ-point phonons, permittivity and Born charges with their ground state (4 atoms, 256 k-points, 1,372-point k-mesh for the density and further k-points of its own for the field's response): 53 s on 16 vCPUs (AMD EPYC).", "pydefect, finite-size charge corrections, 13 runs: 2 to 3 s each on 4 vCPUs, summing to 37 s.", "Its runs, timed or not, include those on the perfect crystal, and the semilocal search for the defect's structures."]}}